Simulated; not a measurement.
{"formula": "Ti3WCu2", "space_group": "P4/mmm", "property": "magnetic ground state among collinear orders", "method": {"name": "r²SCAN", "program": "dft", "known_error": "On metals with no moment on V to Ni or in an f shell in our tests, it told rightly whether a magnet has a net moment or is an antiferromagnet in 4 of 7, gave moments to 7 of 18 that have no magnetic order, and made weak magnets' moments several times too large. Its competing phases and elements may have used any of our builds. Put on one zero, their energies agreed within 0.13 meV per atom in nine of ten, but about one magnetic run in fifty ended in another state."}, "notes": ["The moments are spins alone, and a site's is that within a sphere whose radius is about 0.4 of its atom's shortest bond.", "A label such as Ti1 counts that element's sites, in the structure's order.", "The values with spin–orbit coupling rest on a further run, with no atom moved and the spins started along c. All the others leave it out.", "r²SCAN can give a metal moments that are too large, or that the real one lacks, and can choose the wrong order."], "caution": "Some of these results are doubtful; see the notes after them.", "structure": {"cell": {"a": 3.132, "c": 9.165}, "sites": [["Ti", "1a", 0, 0, 0], ["Ti", "2g", 0, 0, 0.3335], ["W", "1d", 0.5, 0.5, 0.5], ["Cu", "2h", 0.5, 0.5, 0.1687]], "relaxed_in": "r²SCAN", "starting_structure": "a calculated one from the Alexandria database"}, "values": {"magnetic_order": "antiferromagnetic", "kind_of_order_is_decided_in_this_method": true, "net_moment_μB_per_formula_unit": 0.0, "site_moments_μB": {"Ti1": [0.82, -0.82], "Ti2": [0.09, -0.09], "Cu": [0.08, -0.08]}, "with_spin_orbit": {"sizes_of_spin_moments_μB": {"Ti": {"from": 0.08, "to": 0.79}}}, "without_it_on_the_same_k_points": {"sizes_of_spin_moments_μB": {"Ti": {"from": 0.08, "to": 0.79}}}, "list_of_orders": [{"order": "the ground state's order (spins opposed in none of the Ti1–Ti1 pairs at 3.13 Å, none at 4.43 Å and all at 9.17 Å)", "energy_meV_per_magnetic_atom": -12.6}, {"order": "spins opposed in none of the Ti1–Ti1 pairs at 3.13 Å, none at 4.43 Å and half at 9.17 Å", "energy_meV_per_magnetic_atom": -5.8}, {"order": "parallel spins", "energy_meV_per_magnetic_atom": 0}, {"order": "spins opposed in half of the Ti1–Ti1 pairs at 3.13 Å, all at 4.43 Å and all at 9.17 Å", "energy_meV_per_magnetic_atom": 44}, {"order": "spins opposed in all of the Ti1–Ti1 pairs at 3.13 Å, none at 4.43 Å and all at 9.17 Å", "energy_meV_per_magnetic_atom": 78}]}, "ground_state": {"method": "r²SCAN", "program": "dft", "energy_above_hull_meV_per_atom": 71}, "notes_on_the_results": {"notes": ["By their coarse meshes of k-points, the list's energies can be several meV off.", "Spins are parallel out to 8.86 Å, and opposed in all of the Ti1–Ti1 pairs at 9.17 Å and in none at 9.40 Å. The spins form alternating (001) layers, 9.2 Å apart.", "This is the lowest state found from nine collinear starts. The list's distances and energies, per magnetic atom, are from rougher runs with fewer k-points, on the structure relaxed from parallel spins. With the full k-points, and relaxed only where that promised a gain, this state lies 11.7 meV per magnetic atom below parallel spins. Relaxing this order promised next to no gain, so its structure is the one to which the parallel start relaxed. The list leaves out further states, from +49 up. The atoms that count as magnetic here are 1/3 of the Ti."]}}